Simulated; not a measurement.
{"formula": "Ba2ScTaO6", "space_group": "Fm-3m", "property": "orbital make-up of the electronic states", "method": {"name": "r²SCAN, with Löwdin's projections of the states", "program": "our DFT code", "known_error": "In our tests on 61 crystals, our DFT code and VASP agreed within 0.05 eV on a centre and 1 point on a share nine times in ten, but another choice of orbitals often changes a share by 10 to 60% of itself, and typically moves a centre by 0.1 eV, or by 0.3 for an early metal's d and 0.7 for a metal's p."}, "notes": ["Our DFT code projects the states on free atoms' orbitals, made orthogonal by Löwdin's method, and our own script averages over energy, so counts and shares are approximate.", "A shell's centre is the mean energy of the middle 80% of its filled states, over all its element's atoms, and its marks are the means around their 10% and 90% points. Its count includes its share of the bonds, so a formally empty shell has one too.", "What a shell has below the lowest energy that is counted, as in the 2s bands of N, O and F, is left out, so its count can be short.", "Energies are from the valence-band top, and states are counted down to −12 eV, or −17 for Ba 5p. A shell may have gaps between its marks, so its centre is a mean and needn't be a level. Weight in a distant band can pull a mark far out, and the centre too.", "The shares of the highest filled and the lowest empty state are means over any states that are degenerate with them. Those within 0.3 eV can differ, since a flatter band nearby can outweigh that state.", "The rest of the states lies in shells that aren't named, such as most elements' outer s, or in no orbital, as between the atoms. Most metals' empty p shells aren't projected on, so their neighbours' counts and shares take in part of that weight.", "The empty d shell of Ba is projected on for the shares, and not for the counts.", "The d shells of Ba and Sc are wide enough to take in part of the neighbours' states, so their weight in the filled states can be too high.", "These states are calculated without spin–orbit coupling, which would split Ba 5p and Ta 5d.", "The remaining notes are on the crystal's structure and ground state.", "In a wide-gap oxide of Ti, V, Nb, Ta, Mo or W, the gap in r²SCAN is typically 0 to 15% below the measured edge of absorption, by our tests."], "values": {"filled_shells": {"Ba 5p": {"electrons_per_atom": 5.9, "centre_eV": -10.38, "lower_mark_eV": -10.7, "upper_mark_eV": -9.1}, "Sc 3d": {"electrons_per_atom": 1.2, "centre_eV": -2.46, "lower_mark_eV": -4.6, "upper_mark_eV": -1.0}, "Ta 5d": {"electrons_per_atom": 2.4, "centre_eV": -3.26, "lower_mark_eV": -4.6, "upper_mark_eV": -2.6}, "O 2p": {"electrons_per_atom": 5.1, "centre_eV": -1.83, "lower_mark_eV": -3.8, "upper_mark_eV": -0.5}}, "shares_within_0.3_eV_of_the_valence_band_top_percent": {"O 2p": 97, "Ba 5d": 2, "the rest": 1}, "shares_within_0.3_eV_of_the_conduction_band_bottom_percent": {"Ta 5d": 47, "Sc 3d": 39, "Ba 5d": 8, "O 2p": 5, "the rest": 2}, "shares_of_the_highest_filled_state_percent": {"O 2p": 99, "the rest": 1}, "shares_of_the_lowest_empty_state_percent": {"Ta 5d": 43, "Sc 3d": 41, "Ba 5d": 10, "O 2p": 4, "the rest": 1}}, "structure": {"cell": {"a": 8.237}, "sites": [["Ba", "8c", 0.25, 0.25, 0.25], ["Sc", "4a", 0, 0, 0], ["Ta", "4b", 0.5, 0.5, 0.5], ["O", "24e", 0.2574, 0, 0]], "relaxed_in": "r²SCAN", "starting_structure": "a calculated one from the Materials Project"}, "ground_state": {"method": "r²SCAN", "program": "our DFT code", "energy_above_hull_meV_per_atom": 0, "magnetic_order": "none"}, "notes_on_the_results": {"notes": ["The highest energy at which Ba 5p holds most of the states is −10.11 eV, and the next band begins 5.70 eV above that."]}, "run_times": {"this_property": ["Our DFT code, r²SCAN single point with density of states, 2 runs (10 atoms, 6×6×6 k-mesh, 12×12×12 k-mesh for the density of states): 6 to 8 s each on 16 vCPUs (AMD EPYC).", "Of these, the runs added for the analysis of the shells (methods run: r²SCAN) used 96 vCPU-seconds.", "Of these, the runs added for the analysis of the band edges (methods run: r²SCAN) used 2.1 vCPU-minutes.", "A calculation may also rest on runs that weren't added for it."]}}